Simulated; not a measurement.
{"formula": "K2NpCl6", "space_group": "C2/m", "property": "electric field gradients and quadrupole couplings", "method": {"name": "r²SCAN+U (U = 1 eV on Np)", "program": "dft", "known_error": "In our tests on 74 crystals, none a known magnet or with a U, 83 quadrupole couplings lay typically 10% from the measured ones, but small ones can be far off, and in four salts with nearly degenerate d orbitals Fe's Mössbauer splittings were mostly 1.6 to 3 times too large."}, "notes": ["The gradients are for atoms at rest. Vzz is the tensor's principal value of largest size. A coupling is the size of eQVzz/h, for the isotope's tabulated quadrupole moment Q (Stone, IAEA, INDC(NDS)-0833, 2021). A site's number counts its element's sites in the structure's order.", "Spin–orbit coupling is left out, which can move the gradients at and beside Np. In our tests it moved some heavy elements' by next to nothing, and Bi's in Bi₂Se₃ by over half.", "The gradients are those of the magnetic state, whose order, uneven filling of the orbitals or slight distortion can give a site a gradient or an asymmetry that the structure's symmetry forbids. Where it makes a site's atoms differ, the largest is given. An NQR line leaves out the hyperfine field of that order, which would split it.", "The remaining notes are on the crystal's structure and ground state.", "The ground state's moments on neptunium are the spins alone, without the orbital moments that spin–orbit coupling brings. The real moments on neptunium, and their order, may be quite different, or they may vanish.", "With spin–orbit coupling a gap in r²SCAN+U is usually too narrow, so it needn't be nearer the real one than the gap without.", "r²SCAN+U can choose the wrong magnetic order, or give one to a crystal that really has none."], "caution": "Some of these results are doubtful; see the notes after them.", "values": {"sites": {"K": {"Vzz_1e21_V_per_m2": -0.78, "asymmetry": 0.36, "isotope": "39K", "quadrupole_coupling_size_MHz": 1.14, "highest_NQR_line_MHz": 0.583}, "Np": {"Vzz_1e21_V_per_m2": null}, "Cl1": {"Vzz_1e21_V_per_m2": 3.64, "asymmetry": 0.21, "Vzz_axis": "towards a neighbouring Np", "isotope": "35Cl", "quadrupole_coupling_size_MHz": 7.18, "highest_NQR_line_MHz": 3.62}, "Cl2": {"Vzz_1e21_V_per_m2": 3.44, "asymmetry": 0.3, "Vzz_axis": "towards a neighbouring Np", "isotope": "35Cl", "quadrupole_coupling_size_MHz": 6.79, "highest_NQR_line_MHz": 3.45}}}, "structure": {"cell": {"a": 12.748, "b": 7.268, "c": 7.477, "beta": 125.4}, "sites": [["K", "4i", 0.2425, 0, 0.7245], ["Np", "2a", 0, 0, 0], ["Cl", "4i", 0.2417, 0, 0.1436], ["Cl", "8j", 0.0513, 0.25, 0.2913]], "relaxed_in": "r²SCAN+U (U = 1 eV on Np)", "starting_structure": "a guess, made by putting other elements into another crystal's structure, and relaxing or resizing it with learned potentials"}, "ground_state": {"method": "r²SCAN+U", "program": "dft", "energy_above_hull_meV_per_atom": 14, "magnetic_order": "ferromagnetic", "kind_of_order_is_decided_in_this_method": false}, "notes_on_the_results": {"notes": ["In 10²¹ V/m², Vzz comes out as −4.96 (asymmetry 0.93) at Np. That isn't given as a value, since the f shell may be partly filled, and this calculation can't be relied on for which of its orbitals are filled.", "By Löwdin's projections, Cl1's p orbital along the axis of Vzz holds 1.74 electrons, and the two across it 1.86 each on average; Cl2's p orbital along the axis of Vzz holds 1.75 electrons, and the two across it 1.86 each on average. These counts move charge from anions to cations, so they compare only between sites with like neighbours, and to about 0.03 electron. In our tests an imbalance of under 0.2 electron followed the gradient poorly.", "Where the asymmetry is near 1, Vzz's sign and axis say little.", "The remaining notes are on the crystal's structure and ground state.", "The crystal lies 14 meV per atom above another structure of this formula, one from Alexandria in space group P2_1/c.", "The magnetic order is undecided, since the lowest states are too close to rank with confidence. The spins lie 7.3 Å or more apart and hardly couple, so they would be paramagnetic at all but the lowest temperatures.", "The gap depends on the order: in r²SCAN+U and on the same k-points, another state, with opposed spins and no net moment, has a gap that is 0.09 eV wider.", "The electrons with a U may settle in several states, and this is the lowest that a search found in this cell."]}, "run_times": {"this_property": ["r²SCAN+U single point with electric field gradients (9 atoms, 144 k-points, spin-polarised): 27 s on 16 vCPUs (Intel Xeon).", "r²SCAN+U single point (9 atoms, 144 k-points, spin-polarised): 41 s on 16 vCPUs (Intel Xeon).", "Together these used 18 vCPU-minutes."]}}